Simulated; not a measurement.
{"formula": "Ag2TeSeS2", "space_group": "Cmc2_1", "property": "effective masses", "method": {"name": "r²SCAN+rVV10 without spin–orbit coupling or phonons, as the bare bands' conductivity masses, averaged over each edge's carriers at 300 K", "program": "The DFT code and BoltzTraP2 26.3.1", "known_error": "In our tests against HSE06 with spin–orbit coupling, r²SCAN's mean masses were 8% off for the electrons of 12 semiconductors and 13% off for the holes of nine, which were mostly too light."}, "notes": ["A carrier's mass is the harmonic mean over directions.", "The distance to the next band is the least at one k-point, among the states within 0.1 eV of the edge.", "Spin–orbit coupling on its heavy atoms can change the masses markedly.", "Coordinates of k are in the reciprocal axes of the conventional cell.", "The remaining notes are on the crystal's structure and ground state.", "r²SCAN+rVV10 puts Cu's and Ag's filled d levels too high, so such a compound's gap is typically 0.6 to 1.1 eV too narrow, and can close."], "caution": "The crystal's structure or ground state is in some doubt; see the notes after the results.", "values": {"electron_mass_mₑ": 1.1, "electron_masses_by_direction_mₑ": {"along c": 0.76, "along a": 1.4, "along b": 1.4}, "electron_density_of_states_mass_mₑ": 2.1, "effective_density_of_conduction_states_at_300_K_per_cm3": 7.4e+19, "conduction_bottom_at": "near k = (1, 0, 0.47)", "distance_to_the_next_conduction_band_eV": 0.0, "hole_mass_mₑ": 1.1, "hole_masses_by_direction_mₑ": {"along a": 0.65, "along c": 1.6, "along b": 1.9}, "hole_density_of_states_mass_mₑ": 1.8, "effective_density_of_valence_states_at_300_K_per_cm3": 6.1e+19, "valence_top_at": "near k = (0, 0.25, 0)", "distance_to_the_next_valence_band_eV": 0.0}, "structure": {"cell": {"a": 11.237, "b": 8.663, "c": 6.393}, "sites": [["Ag", "8b", 0.1672, 0.1466, 0], ["Te", "4a", 0, 0.28, 0.4544], ["Se", "4a", 0, 0.3242, 0.8464], ["S", "8b", 0.1784, 0.1342, 0.4015]], "relaxed_in": "r²SCAN+rVV10", "starting_structure": "a calculated one from the Alexandria database"}, "ground_state": {"method": "r²SCAN+rVV10", "program": "dft", "energy_above_hull_meV_per_atom": 67, "magnetic_order": "none"}, "notes_on_the_results": {"notes": ["The remaining notes are on the crystal's structure and ground state.", "Another structure of this formula, one from OQMD in space group Cc, lies 63 meV per atom below the crystal."]}, "run_times": {"this_property": ["r²SCAN+rVV10 single point with band energies, 6 runs (12 atoms, 36 k-points): from 12 s (bands at 39 k-points) to 59 s (bands at 251 k-points) on 16 vCPUs (Intel Xeon), summing to 4.5 min.", "r²SCAN+rVV10 single point with band energies (12 atoms, 36 k-points, bands at 2 k-points): 22 s on 4 vCPUs (Intel Xeon).", "BoltzTraP2, band interpolation and Boltzmann transport (12 atoms, 6 bands, 735 irreducible k-points): 17 s on 4 vCPUs (AMD EPYC).", "Together these used 75 vCPU-minutes."]}}